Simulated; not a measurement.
{"formula": "CaLa2P2", "space_group": "P4/mbm", "property": "Bader charges", "method": {"name": "r²SCAN+rVV10, with Bader's analysis of the density", "program": "our DFT code", "known_error": "In our tests on over 100 crystals, our DFT code's and VASP's mean charges of an element differed by 0.01 e in the median, and by about 0.3 e at most, in perchlorates, where our DFT code's match a calculation with all the electrons."}, "notes": ["A Bader charge is not an oxidation state: in a salt it's usually smaller, and in an alloy it also counts how the atoms share the space.", "Our own script averages the atoms' charges, and gives any maximum of the density on a bond between two like atoms of a non-metal or metalloid to those atoms.", "Electrons between the atoms, as in an electride, count as an atom's unless the density has a maximum there."], "caution": "Some of these results are doubtful; see the notes after them.", "values": {"mean_charges_e": {"Ca": null, "La": 1.38, "P": -1.81}, "mean_basin_volumes_Å3": {"Ca": 15.7, "La": 24.3, "P": 30.3}, "electrons_outside_the_atoms_per_formula_unit": null}, "structure": {"cell": {"a": 7.937, "c": 4.108}, "sites": [["Ca", "2a", 0, 0, 0], ["La", "4h", 0.1506, 0.6506, 0.5], ["P", "4g", 0.3423, 0.8423, 0]], "relaxed_in": "r²SCAN+rVV10", "starting_structure": "a calculated one from the Alexandria database"}, "ground_state": {"method": "r²SCAN+rVV10", "program": "our DFT code", "energy_above_hull_meV_per_atom": 19, "magnetic_order": "none"}, "notes_on_the_results": {"notes": ["The density has maxima away from the nuclei, whose 0.36 electrons per formula unit belong to no atom.", "Some are so faint that a small change of the density could remove them. Ca has +1.22 e with them and about +0.86 without, so its charge is not settled.", "The basins leave out 4% of the cell, where the density is under 0.001 electrons per bohr³ or belongs to no atom."]}, "run_times": {"this_property": ["Our DFT code, r²SCAN+rVV10 single point with Bader charges (10 atoms, 350 k-points): 31 s on 4 vCPUs (AMD EPYC)."]}}